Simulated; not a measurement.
{"film": "Mo", "face": "Mo(110)", "precursor": "Mo(CH2CHCH2)Cp(CO)2", "co_reactants": ["O2"], "abbreviations": {"CpH": "cyclopentadiene, C5H6", "Cp": "cyclopentadienyl, C5H5"}, "about": "A calculated cycle of thermal atomic layer deposition (ALD), in growth on one face of the film itself, so it says nothing of nucleation on another material. Its values are calculated, and use a measurement only where they say so. The precursor and the process may never have been tried, and volatility wasn't calculated. * marks an adsorbed species, (g) a gas and (s) a solid. Formulas show which atoms are joined, and no multiple bonds.", "caveat": "In rev-vdW-DF2's tests of this slab with Cl, CO and an adatom, a finer k-mesh than the energies' moved an energy of adsorption by up to 0.03 eV (1.5%), a wider cell (where the site was the same) by 0.02 eV (0.8%), and more held layers by 0.02 eV (0.9%), where the percentages are of those energies' mean size. ", "series": ["Thermal ALD on Mo(110) with O2, in which the metal's precursor changes", "Thermal ALD on Mo(110) from Mo(CH2CHCH2)Cp(CO)2, in which the co-reactant changes", "Thermal ALD from Mo(CH2CHCH2)Cp(CO)2 and O2, in which the film or its face changes"], "conditions": "Mo(CH2CHCH2)Cp(CO)2 at 10 Pa for 2 s, then O2 at 100 Pa for 10 s, each followed by 5 s in vacuum.", "method": {"slab": "The slab was cut from the crystal at rev-vdW-DF2's lattice (a = 3.149 Å), and is 6.7 Å thick, with its lowest 50% of atoms held.", "dft": "Plane-wave PAW DFT in our DFT code. Each adsorbed fragment and each step was calculated alone on a slab about 11 to 14 Å wide. Learned potentials proposed poses and paths, and rev-vdW-DF2 gave the structures and the adsorbates' harmonic vibrations. r²SCAN+rVV10, optB88-vdW and RPBE are single points on those. optB88-vdW is close kin to rev-vdW-DF2, so their agreement shows little. RPBE has no dispersion, and can leave a molecule unbound on those structures, which acts as a false barrier to its landing, so its kinetics means little for bulky precursors.", "network": "The steps were listed by rule: the loss of each ligand, the scissions of small fragments, chosen transfers of H and of ligands, and the ways to volatile products. A step outside that list may be faster. A metal complex or silane that any of our cycles doses is taken only in the pose in which it lands, even where a step makes it on the face. Some have a form that is lower by 0.2 to about 2 eV, so such a step can be far too slow. A larger ligand breaks down only by the one or two routes that a rough search with the learned potential PET-MAD found easiest, and takes H in one order. That choice matters: for one Ru precursor, adding other cycles' carbon fragments cut the growth 7 to 600 times, and the precursor's own deposition thousands of times.", "rates": "Harmonic transition-state theory, on the adsorbates' own modes less a saddle's lowest, with those under 50 cm⁻¹ raised to that, and ideal gases with their full entropy. There's no tunnelling, and equivalent paths count once. Diffusion and a molecule's landing in its adsorbed state are assumed to have no barrier. An atom joins or leaves a solid, with no barrier, as a bare adatom. On a flat face a lone one usually lies well above the solid, so the last ligand may leave more easily at a real step or island. A metal atom can also do so with one of the face's O, as at a kink, and in a further run with one halogen. Either can give etching, which may or may not be real. Where DFT's layers of a compound film's own elements, or of Al or Zn, gather into islands, atoms also pass straight between those and the solids, which can speed etching as well as growth, though a step's values are a lone adatom's. Other atoms first have to leave theirs.", "simulation": "Our own mean-field rate equations, with 15 sites a nm² and nothing fitted to measurements, ran from the clean face for up to 100 cycles. Residues can go on building up for thousands, so even a growth that isn't marked as still changing may later fall, or stop. By-products never return, one with a metal, Si or B but no C or H leaves no faster than its vapour pressure in that functional allows (where it isn't also a reactant, and the calculated solids and 100 Pa of O2 can make it up; RPBE's is often many powers of ten above the others', and can give false etching), and the face keeps its structure. In a cycle, residues stay on top and block the face, and a solid that their chemical potentials favour is only noted. The precursor was also run by itself, on the steps that all its cycles on this face share, and once more with its metal's carbides, nitrides, oxides and phosphides free to grow and one atomic layer of the film within reach. Any carbon of its own can also become graphite, with no barrier, in a third such run, and in no other. In those three its own O, and its N except on a nitride, are crowded as its other fragments are. No other solid has a surface of its own, so the model can miss the growth of an oxide that ends a real window. The cycles ended sooner only where they repeated exactly, or were very slow to integrate. Any others are marked as still changing if their deposit varied by over 5% plus 0.005 atoms a nm² in the last 30, unless they swing. A swing's mean can depend on the time steps. Bare foreign adatoms that are under 1e-20 a site name no solid, unless the face also holds islands of them, or bare carbon chains.", "crowding": "A fragment's binding weakens as in DFT's layers of it, or of one with the same two or more atoms other than H, and steeply beyond the densest, which a small cell can make too sharp for a large ligand. Any other, and NH3, is raised by the layer's spreading pressure times its van der Waals footprint, and if it's volatile by at most its binding. Any attraction in DFT's layers is left out, unless single atoms gather into islands. A gas with a calculated vapour pressure counts as volatile above 1e-4 Pa, a sharp switch that can itself start or stop the growth. Only this cycle's own layers lend their curves, so another cycle on this face may crowd the same fragment differently. A molecule that may lie on top of the layer takes almost no room, so one that evaporates slowly can pile up past a layer. A metal complex's saddle is raised as its reactants are, and any other by the mean of its two sides. There are no hydrogen bonds between unlike species, so NH3 and H2O are hindered too much. In 5678 of our rev-vdW-DF2 calculations of a fragment or a saddle in a layer of another, made after this rule was chosen, the mean rise was 0.52 eV, and 0.80 eV by this rule, whose mean error was 0.50 eV (77% of the rises' mean size). 40% of those layers were of O, CO, Cl or F, and 75% on pure metals. A full layer can jam, since a step's products need their whole size in it, which can give a false lack of growth. Growth can be very sensitive to those sizes: making one residue 7% smaller cut one cycle's a hundredfold, and giving fragments that differ only in H their own sizes, in place of one, moved some onsets by over 200 K, in several functionals alike. The model also assumes that H crowds only H, that bare metal atoms crowd only each other, that a co-reactant's own O, N, halogen, Si, B, Al or Zn species crowd only each other (but for O beside a halide or oxide precursor), and that all the rest crowd each other. In DFT's layers those groups do crowd each other. The assumption stands in for a real layer's defects and for reactions on top of it, so the groups' amounts can add up to more than a real face holds. One further run has a single group. Where a layer was calculated in two cells, and its lone fragment binds more strongly in the wider one than in the narrower, that gain is left out, as is any smaller repulsion."}, "checks_against_measurements": ["This model missed our pass mark against published processes (70% of each outcome right, and temperatures within 50 K, better than guessing their median and 75% in order). So did an earlier version, whose cases guided its changes. It ran at its own doses, on flat faces, and is fitted to no case, but wasn't built blind to any. Growth counted, self-limited or not, at any temperature that the paper tried, unless one foreign solid stayed favoured. The figures are rev-vdW-DF2's. Its new cases are too few for a pass. Of 6 processes that grew the metal, it grew it in 3, but all of those are just old cases with one more dose. In 6 that grew an oxide or a nitride, it grew no metal, but nothing else either. For 7 precursors, its temperatures of decomposition were a mean 219 K from the published ones (42% of the absolute temperature; +162 K with its sign), or 120 K (23%; +40 K) if their carbon can become graphite, against 85 K for guessing their median. Many of the published ones are only upper bounds, and one is disputed. On the old cases, which are no test of the changes, it grew the metal in 19 of the 24 that did (RPBE in 4, and rev-vdW-DF2 in 2 if every adsorbate crowds every other), and wrongly in 3 of the 11 that didn't. It was off by 78 K (16%; +58 K) in 18 lowest reported temperatures of growth, against 47 K for guessing, and by 267 K (50%; +255 K) in 8 of decomposition, or 126 K (24%; +37 K) with graphite, against 86 K. Temperatures outside 50 to 650 °C count as those ends, and without graphite 9 of the 15 precursors didn't decompose below 650 °C. Most of the processes that grew the metal burn the ligands of Ru, Rh or Ir, and none confirms the model's growth from a chloride, or of a silicide or an aluminide.", "The model also missed our pass mark on published processes for Co, Cu, Ni, Pt, W and four nitrides, with no silicide or aluminide among them. They were listed beforehand, but the model was then changed after runs on closely related cycles, and a few weren't calculated. In rev-vdW-DF2 it grew the metal in 13 of 15 that did (7 if every adsorbate crowds every other, and 4 in RPBE), though two of those were only a Cu precursor's own decomposition. The count stayed at 13 until more of nitrogen's steps were added, which made it 14, but that came after these results had been seen, so the gain is no test. It grew the metal in just 2 of 12 more that had been set aside as poorer tests. It grew a conducting nitride in 2 of 10 that did, and only from 450 °C. Of 28 that gave an oxide, another nitride or nothing, it wrongly grew the conductor in 11 (4 with that crowding), and nothing in 14. With O₂ or O₃ as the only co-reactant, all 12 processes of Co, Cu, Ni and W really gave oxides, but it gave the metal in 7. It was off by a mean 122 K (23% of the absolute temperature; +89 K with its sign) in 11 lowest reported temperatures of growth, most of all on the nitrides, against 79 K for guessing their median. In 11 temperatures of decomposition, many only bounds and none on Cu or Ni, it was off by 264 K (51%; +264 K), or 135 K (26%; +84 K) with graphite, against 66 K. Those figures count as 650 °C the 2 that didn't grow below that, and the 7 that didn't decompose (1 with graphite).", "Against the tabulated enthalpies of 26 whole reactions of 12 precursors (halides, carbonyls and RuO₄), for each molecule of precursor, the mean absolute error was 1.57 eV (47% of the mean size) in rev-vdW-DF2, 1.59 (47%) in r²SCAN+rVV10, 1.94 (57%) in optB88-vdW and 1.76 (52%) in RPBE. Every one was too far uphill in every method, so the methods' spread doesn't show this error. VASP repeated three of them in all but RPBE, and was a further 0.05 to 0.36 eV uphill (2% to 13% of the error). In rev-vdW-DF2, 93 differences between them of over 0.3 eV (5.1 on average) were 15% off, and 95% had the right sign. So rev-vdW-DF2 missed our pass mark (0.5 eV and 15%). For 3 that burn two precursors' ligands, the mean absolute error was 5.53 eV (8.9% of the mean size) in rev-vdW-DF2, 4.46 (7.1%) in r²SCAN+rVV10, 5.67 (9.1%) in optB88-vdW and 4.88 (7.8%) in RPBE. So rev-vdW-DF2 missed our pass mark (the same).", "Against 15 barriers of small molecules on Ru, Rh, Ir and NiAl, derived from measurements (three are those of functionals that match molecular beams, one of them RPBE), the mean absolute error was 0.41 eV (46% of the mean size) in rev-vdW-DF2, 0.50 (55%) in r²SCAN+rVV10, 0.35 (39%) in optB88-vdW and 0.16 (18%) in RPBE. On average rev-vdW-DF2 put the 7 from the gas 0.56 eV (77%) too low, the 5 splittings on the surface 0.29 eV (31%) too low and the 3 recombinations 0.28 eV (22%) too high. In rev-vdW-DF2, 29 differences between them of over 0.2 eV (0.87 on average) were 58% off, and 86% had the right sign. So rev-vdW-DF2 missed our pass mark (0.2 eV and 25%, with differences under 50% off and 85% right in sign). RPBE met it. Trends between faces are barely tested. No measured case had a halogen, a precursor or a large ligand, or was on Mo or a silicide.", "Against 9 binding energies of H, O and small molecules on Ru, Rh and Ir, derived from measurements, the mean absolute error was 0.33 eV (29% of the mean size) in rev-vdW-DF2, 0.49 (43%) in r²SCAN+rVV10, 0.33 (29%) in optB88-vdW and 0.29 (25%) in RPBE. In rev-vdW-DF2, all of them were too strong. RPBE's error is mostly that of NH₃ and two alkanes, which it binds too weakly or not at all. In rev-vdW-DF2, 7 differences between them of over 0.2 eV (0.61 on average) were 25% off, and 100% had the right sign. So rev-vdW-DF2 missed our pass mark (0.2 eV and 25%, with differences under 50% off and 85% right in sign). Trends between faces are barely tested. No measured case had a halogen, a precursor or a large ligand, or was on Mo or a compound."], "this_network": {"fragments": 95, "steps": {"with a saddle": 170, "with no saddle on their lowest proposed path": 2, "with an estimated top": 8}, "layers": 13}, "how_steps_are_given": "Each functional's list is the reaction energy and the barrier (electronic, in eV), and log10 of the rate constant per second at 200, 300 and 400 °C. All are for the bare face, and count from reactants that lie apart, so crowding changes them. A rate is the constant times each reactant's coverage, and a landing's is for one site at its dose's pressure. The bonds and the prefactor are rev-vdW-DF2's, and the prefactor goes with the electronic barrier at 300 °C. The lists of fastest steps rank only scissions, chosen transfers and desorption, and not additions or most other reverse steps, which may be faster.", "cycle": {"simulation": "rev-vdW-DF2's at 400 °C", "outcome": "self-limited growth", "its last cycle's balance for each Mo atom, to two figures, without traces but with side reactions, which an endless supply of gas can make huge": "Mo(CH2CHCH2)Cp(CO)2(g) + 8.6 O2(g) → Mo(s) + 9.3 CO2(g) + 0.63 CO(g) + 5 H2(g)", "route": "One closed route along that cycle's net flows, for one unit of Mo. Others run beside it, so its net reaction needn't be the balance.", "net": {"reaction": "Mo(CH2CHCH2)Cp(CO)2(g) + 9 O2(g) → Mo(s) + 10 CO2(g) + 5 H2(g)", "electronic energy, and free energy at 200, 300 and 400 °C with each gas at 1 bar, in eV": {"rev-vdW-DF2": [-36.32, -39.47, -40.0, -40.55], "r²SCAN+rVV10": [-35.57, -38.73, -39.26, -39.8], "optB88-vdW": [-36.43, -39.58, -40.12, -40.66], "RPBE": [-36.02, -39.18, -39.71, -40.25]}, "agreement": "The functionals agree on the sign at 300 °C, where they differ by up to 0.86 eV, or 2% of its mean size.", "by_other_methods": {"about": "Enthalpy at 298 K, partly from measurement. The gases and the solid's free atoms are in each method, in Gaussians, with rev-vdW-DF2's vibrations. The atoms condense by their elements' measured enthalpies of sublimation (CRC Handbook, 2000), and a compound forms from its elements in rev-vdW-DF2. It has no spin–orbit coupling, whose lowering of a heavy atom would put deposition further downhill. No rate or simulation uses it. Against the tabulated enthalpies of 12 reductions of gaseous halides and oxides by H₂, the mean absolute error was 0.46 eV (20% of the mean size) in ωB97M-V, 0.55 (23%) in ωB97M(2) and 0.35 (15%) in CCSD(T). So ωB97M-V missed our pass mark (0.5 eV and 15%). On the 26 reactions by which the slabs' methods were checked, the mean absolute error was 0.72 eV (21% of the mean size) in ωB97M-V, 0.85 (25%) in ωB97M(2) and 0.32 (9.4%) in CCSD(T). On the 3 that burn ligands, the mean absolute error was 1.68 eV (2.7% of the mean size) in ωB97M-V, 1.68 (2.7%) in ωB97M(2) and 0.32 (2.1%) in CCSD(T) (on the 1 that gave a value). No scored case had Rh or Ir.", "enthalpy_at_25_°C_eV": {"CCSD(T)": -39.0, "ωB97M-V": -38.75, "ωB97M(2)": -38.36}}}, "doses": [{"dose": "Mo(CH2CHCH2)Cp(CO)2", "sum": "Mo(CH2CHCH2)Cp(CO)2(g) + MoO(Cp)* → Mo(s) + MoCp(CO)2* + 5 H2(g) + 4 C2* + O*", "steps": [{"step": "Mo(CH2CHCH2)Cp(CO)2(g) → Mo(CH2CHCH2)Cp(CO)2*", "rev-vdW-DF2": [-5.17, 0.0, 3.7, 3.7, 3.6], "r²SCAN+rVV10": [-5.74, 0.0, 3.7, 3.7, 3.6], "optB88-vdW": [-4.85, 0.0, 3.7, 3.7, 3.6], "RPBE": [-2.33, 0.0, 3.7, 3.7, 3.6]}, {"step": "Mo(CH2CHCH2)Cp(CO)2* → MoCp(CO)2* + CH2CHCH2*", "note": "Its top isn't a converged saddle, but is held where a learned potential's was.", "rev-vdW-DF2": [-1.34, 0.14, 11.3, 11.6, 11.8], "r²SCAN+rVV10": [-1.46, 0.15, 11.2, 11.5, 11.7], "optB88-vdW": [-1.33, 0.1, 11.7, 11.9, 12.1], "RPBE": [-1.49, 0.12, 11.5, 11.7, 11.9], "log10_prefactor": 12.8}, {"step": "MoO(Cp)* → Mo(Cp)* + O*", "rev-vdW-DF2": [-0.11, 0.54, 7.0, 7.9, 8.6], "r²SCAN+rVV10": [-0.08, 0.56, 6.8, 7.8, 8.5], "optB88-vdW": [-0.06, 0.6, 6.4, 7.4, 8.2], "RPBE": [-0.06, 0.68, 5.5, 6.7, 7.6], "bonds_at_the_saddle": "Mo–O 2.70 Å", "log10_prefactor": 12.7}, {"step": "Mo(Cp)* → Mo* + (Cp)*", "rev-vdW-DF2": [-0.03, 0.15, 11.0, 11.3, 11.5], "r²SCAN+rVV10": [-0.05, 0.18, 10.7, 11.1, 11.3], "optB88-vdW": [-0.07, 0.11, 11.4, 11.7, 11.9], "RPBE": [-0.12, 0.11, 11.4, 11.6, 11.8], "bonds_at_the_saddle": "Mo–C 3.27 Å", "log10_prefactor": 12.6}, {"step": "(Cp)* → CHCHCHCHCH*", "rev-vdW-DF2": [-0.53, 0.63, 6.7, 7.8, 8.6], "r²SCAN+rVV10": [-0.61, 0.65, 6.6, 7.7, 8.5], "optB88-vdW": [-0.52, 0.66, 6.4, 7.6, 8.4], "RPBE": [-0.46, 0.69, 6.2, 7.4, 8.2], "bonds_at_the_saddle": "C–C 2.00 Å", "log10_prefactor": 13.4}, {"step": "CHCHCHCHCH* → CHCHCCHCH* + H*", "rev-vdW-DF2": [-0.44, 0.43, 10.5, 11.0, 11.4], "r²SCAN+rVV10": [-0.53, 0.4, 10.7, 11.2, 11.6], "optB88-vdW": [-0.42, 0.48, 9.9, 10.5, 11.0], "RPBE": [-0.38, 0.49, 9.8, 10.5, 10.9], "bonds_at_the_saddle": "C–H 1.54 Å", "log10_prefactor": 14.8}, {"step": "CHCHCCHCH* → CHCHCCH* + CH*", "rev-vdW-DF2": [-0.7, 0.56, 7.8, 8.7, 9.4], "r²SCAN+rVV10": [-0.83, 0.51, 8.3, 9.2, 9.8], "optB88-vdW": [-0.64, 0.67, 6.5, 7.7, 8.6], "RPBE": [-0.72, 0.61, 7.2, 8.2, 9.0], "bonds_at_the_saddle": "C–C 1.90 Å", "log10_prefactor": 13.6}, {"step": "CHCHCCH* → C2H2* + CHC*", "rev-vdW-DF2": [-0.95, 0.41, 8.9, 9.6, 10.1], "r²SCAN+rVV10": [-1.09, 0.4, 9.0, 9.7, 10.2], "optB88-vdW": [-0.95, 0.46, 8.4, 9.2, 9.8], "RPBE": [-0.97, 0.46, 8.4, 9.2, 9.8], "bonds_at_the_saddle": "C–C 1.85 Å", "log10_prefactor": 13.2}, {"step": "CH2CHCH2* → CH2CHCH* + H*", "rev-vdW-DF2": [-0.37, 0.53, 9.2, 10.0, 10.6], "r²SCAN+rVV10": [-0.41, 0.58, 8.7, 9.6, 10.3], "optB88-vdW": [-0.37, 0.54, 9.1, 9.9, 10.5], "RPBE": [-0.35, 0.57, 8.9, 9.7, 10.4], "bonds_at_the_saddle": "C–H 1.76 Å", "log10_prefactor": 14.7}, {"step": "CH2CHCH* → CHCHCH* + H*", "rev-vdW-DF2": [-0.43, 0.39, 10.3, 10.8, 11.2], "r²SCAN+rVV10": [-0.51, 0.4, 10.2, 10.7, 11.1], "optB88-vdW": [-0.37, 0.41, 10.0, 10.6, 11.0], "RPBE": [-0.35, 0.4, 10.1, 10.7, 11.1], "bonds_at_the_saddle": "C–H 1.53 Å", "log10_prefactor": 14.2}, {"step": "CHCHCH* → C2H2* + CH*", "rev-vdW-DF2": [-1.16, 0.17, 11.2, 11.5, 11.7], "r²SCAN+rVV10": [-1.32, 0.15, 11.5, 11.8, 11.9], "optB88-vdW": [-1.18, 0.18, 11.1, 11.5, 11.7], "RPBE": [-1.22, 0.16, 11.4, 11.6, 11.9], "bonds_at_the_saddle": "C–C 1.84 Å", "log10_prefactor": 13.1}, {"step": "C2H2* → CHC* + H*", "times": "2", "rev-vdW-DF2": [-0.03, 1.07, 3.5, 5.3, 6.5], "r²SCAN+rVV10": [-0.08, 1.12, 3.0, 4.8, 6.1], "optB88-vdW": [-0.01, 1.1, 3.2, 5.0, 6.3], "RPBE": [0.01, 1.12, 3.0, 4.9, 6.2], "bonds_at_the_saddle": "C–H 1.69 Å", "log10_prefactor": 14.7}, {"step": "CHC* → C2* + H*", "times": "3", "rev-vdW-DF2": [-0.15, 1.0, 3.8, 5.5, 6.6], "r²SCAN+rVV10": [-0.21, 1.02, 3.6, 5.3, 6.5], "optB88-vdW": [-0.14, 1.05, 3.3, 5.1, 6.3], "RPBE": [-0.1, 1.05, 3.3, 5.0, 6.3], "bonds_at_the_saddle": "C–H 1.39 Å", "log10_prefactor": 14.3}, {"step": "CH* → C* + H*", "times": "2", "rev-vdW-DF2": [-0.01, 1.11, 2.3, 4.2, 5.5], "r²SCAN+rVV10": [-0.03, 1.18, 1.5, 3.5, 4.9], "optB88-vdW": [0.04, 1.17, 1.6, 3.6, 5.0], "RPBE": [0.16, 1.24, 0.9, 3.0, 4.5], "bonds_at_the_saddle": "C–H 1.53 Å", "log10_prefactor": 13.9}, {"step": "2 C* → C2*", "rev-vdW-DF2": [-0.13, 1.65, -4.3, -1.3, 0.9], "r²SCAN+rVV10": [-0.1, 1.72, -5.0, -1.9, 0.4], "optB88-vdW": [-0.21, 1.57, -3.5, -0.6, 1.4], "RPBE": [-0.35, 1.39, -1.5, 1.1, 2.8], "bonds_at_the_saddle": "C–C 2.06 Å", "log10_prefactor": 13.2}, {"step": "2 H* → H2*, with no saddle by assumption", "times": "5", "note": "Many starts of H2* fell apart as they relaxed on the learned potential PET-MAD, so the simulation lets it split and rejoin with no saddle, beside any path that has one. DFT didn't test that.", "reaction_energy_eV": {"rev-vdW-DF2": 1.01, "r²SCAN+rVV10": 1.13, "optB88-vdW": 0.99, "RPBE": 0.95}}, {"step": "H2* → H2(g)", "times": "5", "rev-vdW-DF2": [0.4, 0.4, 10.5, 11.1, 11.6], "r²SCAN+rVV10": [0.49, 0.49, 9.5, 10.3, 10.9], "optB88-vdW": [0.35, 0.35, 11.0, 11.6, 11.9], "RPBE": [0.21, 0.21, 12.6, 12.8, 13.0], "log10_prefactor": 14.7}, {"step": "Mo* → Mo(s)", "reaction_energy_eV": {"rev-vdW-DF2": -1.12, "r²SCAN+rVV10": -1.18, "optB88-vdW": -1.03, "RPBE": -0.99}}]}, {"dose": "O2", "sum": "MoCp(CO)2* + 9 O2(g) + 4 C2* + O* → MoO(Cp)* + 10 CO2(g)", "steps": [{"step": "MoCp(CO)2* → MoCp(CO)* + CO*", "rev-vdW-DF2": [0.77, 0.92, 3.3, 5.1, 6.3], "r²SCAN+rVV10": [0.76, 0.96, 2.9, 4.7, 5.9], "optB88-vdW": [0.88, 0.9, 3.5, 5.2, 6.4], "RPBE": [1.12, 1.12, 2.6, 4.5, 5.9], "bonds_at_the_saddle": "Mo–C 2.69 Å", "log10_prefactor": 13.1}, {"step": "MoCp(CO)* → Mo(Cp)* + CO*", "rev-vdW-DF2": [0.57, 1.07, 1.7, 3.9, 5.5], "r²SCAN+rVV10": [0.62, 1.15, 0.8, 3.2, 4.9], "optB88-vdW": [0.5, 0.87, 3.8, 5.7, 7.0], "RPBE": [0.38, 0.38, 9.1, 10.1, 10.7], "bonds_at_the_saddle": "Mo–C 3.48 Å", "log10_prefactor": 13.3}, {"step": "O2(g) → O2*", "times": "9", "rev-vdW-DF2": [-1.65, 0.0, 5.2, 5.1, 5.1], "r²SCAN+rVV10": [-1.42, 0.0, 5.2, 5.1, 5.1], "optB88-vdW": [-1.7, 0.0, 5.2, 5.1, 5.1], "RPBE": [-1.24, 0.0, 5.2, 5.1, 5.1]}, {"step": "O2* → 2 O*, with no saddle by assumption", "times": "9", "note": "Many starts of O2* fell apart as they relaxed on the learned potential PET-MAD, so the simulation lets it split and rejoin with no saddle, beside any path that has one. DFT didn't test that.", "reaction_energy_eV": {"rev-vdW-DF2": -6.85, "r²SCAN+rVV10": -7.38, "optB88-vdW": -6.89, "RPBE": -6.29}}, {"step": "Mo(Cp)* + O* → MoO(Cp)*", "rev-vdW-DF2": [0.11, 0.65, 5.6, 6.7, 7.6], "r²SCAN+rVV10": [0.08, 0.63, 5.7, 6.9, 7.7], "optB88-vdW": [0.06, 0.66, 5.5, 6.7, 7.5], "RPBE": [0.06, 0.74, 4.6, 5.9, 6.9], "bonds_at_the_saddle": "Mo–O 2.70 Å", "log10_prefactor": 12.4}, {"step": "C2* + O* → CCO*", "times": "4", "rev-vdW-DF2": [2.17, 2.7, -15.2, -10.2, -6.7], "r²SCAN+rVV10": [2.36, 2.87, -17.0, -11.7, -8.0], "optB88-vdW": [2.22, 2.74, -15.7, -10.6, -7.0], "RPBE": [1.98, 2.7, -15.2, -10.2, -6.7], "bonds_at_the_saddle": "C–O 1.58 Å", "log10_prefactor": 13.5}, {"step": "CCO* → CO* + C*", "times": "4", "rev-vdW-DF2": [-0.3, 0.84, 4.9, 6.4, 7.5], "r²SCAN+rVV10": [-0.37, 0.89, 4.4, 6.1, 7.2], "optB88-vdW": [-0.3, 0.79, 5.4, 6.9, 7.9], "RPBE": [-0.23, 0.64, 7.0, 8.2, 9.1], "bonds_at_the_saddle": "C–C 1.78 Å", "log10_prefactor": 13.9}, {"step": "C* + O* → CO*", "times": "4", "rev-vdW-DF2": [1.73, 2.56, -13.8, -9.0, -5.7], "r²SCAN+rVV10": [1.88, 2.79, -16.1, -11.0, -7.4], "optB88-vdW": [1.71, 2.54, -13.5, -8.8, -5.5], "RPBE": [1.4, 2.42, -12.3, -7.8, -4.7], "bonds_at_the_saddle": "C–O 1.88 Å", "log10_prefactor": 13.5}, {"step": "CO* + O* → CO2*", "times": "10", "rev-vdW-DF2": [1.47, 1.74, -5.9, -2.7, -0.4], "r²SCAN+rVV10": [1.56, 1.86, -7.2, -3.8, -1.3], "optB88-vdW": [1.51, 1.76, -6.1, -2.8, -0.5], "RPBE": [1.58, 1.77, -6.2, -2.9, -0.6], "bonds_at_the_saddle": "C–O 1.66 Å", "log10_prefactor": 12.6}, {"step": "CO2* → CO2(g)", "times": "10", "rev-vdW-DF2": [1.55, 1.55, 0.1, 3.0, 5.0], "r²SCAN+rVV10": [1.77, 1.77, -2.2, 1.0, 3.3], "optB88-vdW": [1.54, 1.54, 0.2, 3.1, 5.1], "RPBE": [0.58, 0.58, 10.5, 11.6, 12.3], "log10_prefactor": 16.7}]}]}, "competing_reactions": {"fastest_steps_of_each_reactant_and_ligand": {"Mo(CH2CHCH2)Cp(CO)2*": [{"step": "Mo(CH2CHCH2)Cp(CO)2* → MoCp(CO)2* + CH2CHCH2*", "values": "as above"}, {"step": "Mo(CH2CHCH2)Cp(CO)2* → Mo(CH2CHCH)Cp(CO)2* + H*", "rev-vdW-DF2": [-1.14, 0.46, 9.8, 10.5, 11.0], "r²SCAN+rVV10": [-1.17, 0.46, 9.8, 10.5, 10.9], "optB88-vdW": [-1.14, 0.51, 9.3, 10.1, 10.6], "RPBE": [-1.17, 0.54, 9.0, 9.8, 10.4], "bonds_at_the_saddle": "C–H 1.59 Å", "log10_prefactor": 14.5}, {"step": "Mo(CH2CHCH2)Cp(CO)2* → Mo(CH2CHCH2)Cp(CO)* + CO*", "rev-vdW-DF2": [-0.02, 0.38, 8.9, 9.7, 10.2], "r²SCAN+rVV10": [-0.06, 0.42, 8.5, 9.3, 9.9], "optB88-vdW": [-0.1, 0.35, 9.3, 9.9, 10.4], "RPBE": [-0.27, 0.4, 8.7, 9.5, 10.0], "bonds_at_the_saddle": "Mo–C 2.74 Å", "log10_prefactor": 13.0}, {"step": "Mo(CH2CHCH2)Cp(CO)2* → Mo(CH2CHCH2)Cp(CO)2(g)", "rev-vdW-DF2": [5.17, 5.17, -35.8, -26.0, -19.1], "r²SCAN+rVV10": [5.74, 5.74, -41.9, -31.0, -23.4], "optB88-vdW": [4.85, 4.85, -32.4, -23.2, -16.7], "RPBE": [2.33, 2.33, -5.5, -1.0, 2.2], "log10_prefactor": 19.5}], "O2*": [{"step": "O2* → 2 O*", "rev-vdW-DF2": [-6.85, 0.08, 11.6, 11.7, 11.8], "r²SCAN+rVV10": [-7.38, 0.05, 11.9, 12.0, 12.1], "optB88-vdW": [-6.89, 0.08, 11.6, 11.8, 11.9], "RPBE": [-6.29, 0.14, 11.0, 11.2, 11.4], "bonds_at_the_saddle": "O–O 1.30 Å", "log10_prefactor": 12.4}, {"step": "O2* → O2(g)", "rev-vdW-DF2": [1.65, 1.65, -1.2, 1.7, 3.7], "r²SCAN+rVV10": [1.42, 1.42, 1.2, 3.7, 5.4], "optB88-vdW": [1.7, 1.7, -1.8, 1.2, 3.3], "RPBE": [1.24, 1.24, 3.1, 5.3, 6.8], "log10_prefactor": 16.2}], "CH2CHCH2*": [{"step": "CH2CHCH2* → CH2CHCH* + H*", "values": "as above"}, {"step": "CH2CHCH2* + O* → CH2CHCH* + OH*", "rev-vdW-DF2": [0.74, 1.36, -0.3, 2.0, 3.7], "r²SCAN+rVV10": [0.76, 1.41, -0.9, 1.5, 3.3], "optB88-vdW": [0.75, 1.43, -1.1, 1.4, 3.2], "RPBE": [0.76, 1.41, -0.9, 1.6, 3.3], "bonds_at_the_saddle": "C–H 1.55 Å, H–O 1.22 Å", "log10_prefactor": 14.0}], "(Cp)*": [{"step": "(Cp)* → CHCHCHCHCH*", "values": "as above"}, {"step": "(Cp)* → cyclo[CCHCHCHCH]* + H*", "rev-vdW-DF2": [-0.31, 0.75, 6.2, 7.3, 8.2], "r²SCAN+rVV10": [-0.41, 0.75, 6.2, 7.4, 8.2], "optB88-vdW": [-0.29, 0.8, 5.7, 6.9, 7.8], "RPBE": [-0.27, 0.78, 5.9, 7.1, 8.0], "bonds_at_the_saddle": "C–H 1.51 Å", "log10_prefactor": 14.0}, {"step": "(Cp)* + O* → cyclo[CCHCHCHCH]* + OH*", "rev-vdW-DF2": [0.81, 1.51, -2.2, 0.4, 2.3], "r²SCAN+rVV10": [0.76, 1.51, -2.2, 0.4, 2.3], "optB88-vdW": [0.82, 1.55, -2.6, 0.1, 2.0], "RPBE": [0.83, 1.5, -2.1, 0.5, 2.4], "bonds_at_the_saddle": "C–H 1.58 Å, H–O 1.16 Å", "log10_prefactor": 13.7}], "CO*": [{"step": "CO* → C* + O*", "rev-vdW-DF2": [-1.73, 0.83, 3.9, 5.4, 6.4], "r²SCAN+rVV10": [-1.88, 0.9, 3.1, 4.7, 5.8], "optB88-vdW": [-1.71, 0.82, 4.0, 5.4, 6.4], "RPBE": [-1.4, 1.03, 1.8, 3.6, 4.9], "bonds_at_the_saddle": "C–O 1.88 Å", "log10_prefactor": 12.7}, {"step": "CO* → CO(g)", "rev-vdW-DF2": [1.97, 1.97, -4.7, -1.1, 1.4], "r²SCAN+rVV10": [2.17, 2.17, -6.7, -2.8, -0.1], "optB88-vdW": [1.91, 1.91, -4.0, -0.5, 1.8], "RPBE": [1.45, 1.45, 0.9, 3.5, 5.3], "log10_prefactor": 16.2}]}, "the_precursor_alone": {"about": "One dose and purge of the precursor on the clean face at 400 °C, in rev-vdW-DF2's simulation.", "gases_given_off_less_taken_up_per_nm2": {"H2(g)": 4.1, "Mo(CH2CHCH2)Cp(CO)2(g)": -1.6}, "left_on_each_nm2": {"C2*": 2.4, "MoCp(CO)2*": 1.5, "C*": 0.51, "O*": 0.16}, "one_of_its_routes": "Mo(CH2CHCH2)Cp(CO)2(g) → MoCp(CO)2* + 5/2 H2(g) + 3/2 C2*", "steps": [{"step": "Mo(CH2CHCH2)Cp(CO)2(g) → Mo(CH2CHCH2)Cp(CO)2*", "values": "as above"}, {"step": "Mo(CH2CHCH2)Cp(CO)2* → MoCp(CO)2* + CH2CHCH2*", "values": "as above"}, {"step": "CH2CHCH2* → CH2CHCH* + H*", "values": "as above"}, {"step": "CH2CHCH* → CHCHCH* + H*", "values": "as above"}, {"step": "CHCHCH* → C2H2* + CH*", "values": "as above"}, {"step": "C2H2* → CHC* + H*", "values": "as above"}, {"step": "CHC* → C2* + H*", "values": "as above"}, {"step": "CH* → C* + H*", "values": "as above"}, {"step": "2 C* → C2*", "times": "1/2", "values": "as above"}, {"step": "2 H* → H2*, with no saddle by assumption", "times": "5/2", "values": "as above"}, {"step": "H2* → H2(g)", "times": "5/2", "values": "as above"}]}, "by_thermodynamics": {"about": "Each reactant's most favourable overall reaction by itself or with the film, whatever its rate, among the calculated solids and this network's gases, by rev-vdW-DF2's free energy at 300 °C.", "Mo(CH2CHCH2)Cp(CO)2": {"reaction": "20 Mo(s) + Mo(CH2CHCH2)Cp(CO)2(g) → 10 Mo2C(s) + MoO2(s) + 5 H2(g)", "electronic energy, and free energy at 200, 300 and 400 °C with each gas at 1 bar, in eV": {"rev-vdW-DF2": [-9.21, -12.23, -12.58, -12.96], "r²SCAN+rVV10": [-8.45, -11.48, -11.83, -12.21], "optB88-vdW": [-8.87, -11.89, -12.24, -12.62], "RPBE": [-5.31, -8.34, -8.69, -9.06]}, "agreement": "The functionals agree on the sign at 300 °C, where they differ by up to 3.89 eV, or 34% of its mean size."}, "O2": {"reaction": "Mo(s) + O2(g) → MoO2(s)", "electronic energy, and free energy at 200, 300 and 400 °C with each gas at 1 bar, in eV": {"rev-vdW-DF2": [-6.27, -5.32, -5.13, -4.94], "r²SCAN+rVV10": [-6.48, -5.53, -5.34, -5.15], "optB88-vdW": [-6.56, -5.61, -5.42, -5.23], "RPBE": [-5.19, -4.23, -4.04, -3.86]}, "agreement": "The functionals agree on the sign at 300 °C, where they differ by up to 1.38 eV, or 28% of its mean size."}}, "decomposition_in_the_gas": {"method": "Single points in Gaussian bases in our DFT code, on PBE0-D3(BJ) structures, for the single steps that a search with the learned potential OrbMol-v2 found likeliest. Saddles have transition-state theory's rates, and bonds that break without one a ceiling, from rejoining at every collision. The rates are for 10 Pa of the vapour in 100 Pa of N2, and are forward ones alone, so less is lost where the products rejoin. Surfaces, chains and routes of several steps aren't counted, and can be far faster. Against 5 measured rates of silanes' and aluminium alkyls' eliminations at high pressure, the rates were off by a mean factor of 18.1 in ωB97M-V, 19.8 in PBE0-D3(BJ) and 86.0 in r²SCAN-D4. As free-energy barriers, in ωB97M-V, 8 differences between them of over 0.2 eV (0.68 on average) were 29% off, and 100% had the right sign. So ωB97M-V missed our pass mark (tenfold, with differences under 50% off and 85% right in sign). No transition metal's rate was checked, nor the slowing at low pressure. These rates aren't in the simulation.", "Mo(CH2CHCH2)Cp(CO)2": {"fastest_at_400_°C": "Mo(CH2CHCH2)Cp(CO)2 → Mo(CH2CHCH2)Cp(CO) + CO", "log10 of a ceiling on the calculated channels' forward rate per second at 200, 300 and 400 °C": {"ωB97M-V": [-2.1, 1.5, 4.0], "PBE0-D3(BJ)": [-6.0, -1.7, 1.3], "r²SCAN-D4": [-6.8, -2.4, 0.7], "ωB97M(2)": [-4.1, -0.2, 2.6], "CCSD(T)": [-3.4, 0.4, 3.1]}}, "O2": {"fastest_at_400_°C": "O2 → 2 O", "log10 of a ceiling on the calculated channels' forward rate per second at 200, 300 and 400 °C": {"ωB97M-V": [-48.3, -38.7, -32.0], "PBE0-D3(BJ)": [-49.1, -39.4, -32.5], "r²SCAN-D4": [-51.4, -41.2, -34.1], "ωB97M(2)": [-47.9, -38.4, -31.7], "CCSD(T)": [-45.8, -36.6, -30.2]}}}}, "simulated_growth": {"about": "Simulated every 25 °C. Growth is the metal's atoms a nm² in the last cycle, and counts from 0.15. It's unlimited, as in chemical vapour deposition, if it's over 30 or if a dose of the precursor by itself still deposits over a quarter as much after 200 to 1,900 s of it, on the shared steps, which lack any traps or routes that this cycle's add. That deposit may then still be changing, by tenfold or more. What one reactant deposits otherwise is named at about that share, and etching is a net loss of the metal. Such rates assume an endless supply of gas. Self-limited growth needn't be saturated, since the cycle may clear the residues that stop a reactant by itself. A window is where growth is self-limited, the metal's share of the deposit is within 9 at.% of the film's, the precursor doesn't go on depositing with its residues, and no foreign solid is named. One is named only if it's favoured at the end of every dose (in unlimited growth, of the precursor's), among the elements and the incomplete set of compounds, nearly all binary, that were calculated. The face also has to hold over one atom a nm² of each of its foreign elements, even if only in whole ligands, so a solid may be favoured within a window too. Of several, the one that gains most for each of its atoms is named, though another may be more stable. All four functionals put every checked deposition from a halide, a carbonyl or RuO4 too far uphill, by about half of its enthalpy's mean size, so a lack of growth, or etching, may be false even where they agree.", "doubt": "With O2 or O3 alone, all 12 checked published processes of Co, Cu, Ni and W gave oxides, which can't grow in these cycles, so the growth of metallic Mo is probably false. As the precursor lands, a ligand already lets go of much of its hold on the metal, so its binding includes that, and its first barriers aren't those of the whole molecule. Whether a search finds such a form is partly chance, and can make similar precursors' binding differ by over 2 eV. The precursor's carbon has no sink in the model's main runs, so any that stays shuts the face, and limits the growth by assumption. A lack of deposition by the precursor alone, or a window's upper end, is therefore no sign that it's stable. In the other limit, if its carbon can also become graphite with no barrier, which may be too easy, the precursor alone first goes on depositing at 525 °C in rev-vdW-DF2. Only bare C atoms and chains become graphite, so any other fragments can jam the face, and delay that by over 100 K. Near or below the simulated amounts of O*, DFT's layers rebuild the face or react, so their saturation is unsure, and a real face may go on reacting. Whether rev-vdW-DF2 has a window rests on which adsorbates are assumed to crowd each other.", "rev-vdW-DF2": {"outcomes": {"50 to 175 °C": "no growth of Mo, with solid MoO2 favoured", "200 to 350 °C": "self-limited growth, with solid MoO2 favoured", "375 to 650 °C": "self-limited growth"}, "°C": [100, 150, 200, 250, 300, 350, 400], "Mo in a cycle": [0, 0, 1.5, 1.5, 1.4, 1.4, 1.4], "Mo from the precursor alone, with no sink for its carbon": [0, 0, 0, 0, 0, 0, 0], "Mo from the precursor alone, if its residues can form solids, and its carbon graphite, with no barrier": [0, 0, 0, 0, 0, 0, 0], "earlier_cycles_that_did_grow_where_the_last_doesn't,_if_ten_or_more": {"125 °C": 24, "150 °C": 17, "175 °C": 14}, "C left in broken ligands by its first dose": [4.9, 4.8, 4.7, 4.7, 4.8, 4.8, 5.2], "at_175_°C_where_the_cycles_give_no_growth": {"left_on_each_nm2": {"O*": 16, "MoO(Cp)*": 2.4, "MoCp(CO)2*": 0.081}, "most_limiting_step": "The face is still slowly filling with C and O, of which the doses remove less than they bring."}}, "r²SCAN+rVV10": {"outcomes": {"50 to 175 °C": "no growth of Mo, with solid MoO2 favoured", "200 to 400 °C": "self-limited growth, with solid MoO2 favoured", "425 to 650 °C": "self-limited growth"}, "°C": [100, 150, 200, 250, 300, 350, 400], "Mo in a cycle": [0, 0, 0.64, 1.5, 1.5, 1.4, 1.4], "Mo from the precursor alone, with no sink for its carbon": [0, 0, 0, 0, 0, 0, 0], "Mo from the precursor alone, if its residues can form solids, and its carbon graphite, with no barrier": [0, 0, 0, 0, 0, 0, 0], "earlier_cycles_that_did_grow_where_the_last_doesn't,_if_ten_or_more": {"150 °C": 51, "175 °C": 30}, "C left in broken ligands by its first dose": [4.9, 4.8, 4.7, 4.7, 4.7, 4.8, 4.9], "at_175_°C_where_the_cycles_give_no_growth": {"left_on_each_nm2": {"O*": 16, "H*": 2.6, "MoO(Cp)*": 2.4, "MoCp(CO)2*": 0.088}}}, "optB88-vdW": {"outcomes": {"50 to 200 °C": "no growth of Mo, with solid MoO2 favoured", "225 to 375 °C": "self-limited growth, with solid MoO2 favoured", "400 to 650 °C": "self-limited growth"}, "°C": [100, 150, 200, 250, 300, 350, 400], "Mo in a cycle": [0, 0, 0, 1.3, 1.3, 1.3, 1.3], "Mo from the precursor alone, with no sink for its carbon": [0, 0, 0, 0, 0, 0, 0], "Mo from the precursor alone, if its residues can form solids, and its carbon graphite, with no barrier": [0, 0, 0, 0, 0, 0, 0], "C left in broken ligands by its first dose": [4.9, 4.7, 4.7, 4.7, 4.8, 4.9, 5.4], "at_200_°C_where_the_cycles_give_no_growth": {"left_on_each_nm2": {"O*": 16, "MoO(Cp)*": 2.3, "MoCp(CO)2*": 0.1}, "most_limiting_step": "The face is still slowly filling with C and O, of which the doses remove less than they bring."}}, "RPBE": {"outcomes": {"50 to 225 °C": "no growth of Mo, with solid Mo4O11 favoured", "250 to 300 °C": "self-limited growth, with solid Mo4O11 favoured", "325 to 650 °C": "self-limited growth"}, "°C": [100, 150, 200, 250, 300, 350, 400], "Mo in a cycle": [0, 0, 0, 0.27, 1.1, 1.1, 1.3], "Mo from the precursor alone, with no sink for its carbon": [0, 0, 0, 0, 0, 0, 0], "Mo from the precursor alone, if its residues can form solids, and its carbon graphite, with no barrier": [0, 0, 0, 0, 0, 2.4, 21], "C left in broken ligands by its first dose": [4.5, 4.5, 4.5, 4.5, 4.6, 5.3, 8.5], "at_225_°C_where_the_cycles_give_no_growth": {"left_on_each_nm2": {"O*": 14, "MoO(Cp)*": 2.4}, "most_limiting_step": "The face is still slowly filling with C and O, of which the doses remove less than they bring."}}, "rev-vdW-DF2, if every adsorbate crowds every other": {"50 °C": "no growth of Mo, with solid MoO2 favoured", "75 to 300 °C": "no growth of Mo, with solid C favoured", "325 to 650 °C": "no growth of Mo, with solid MoO2 favoured"}}, "one_simulated_cycle": {"about": "Cycle 25 of rev-vdW-DF2's simulation at 400 °C, on each nm². Only the largest amounts are given.", "doses": [{"dose": "Mo(CH2CHCH2)Cp(CO)2", "gases_given_off_less_taken_up": {"H2(g)": 5.2, "Mo(CH2CHCH2)Cp(CO)2(g)": -1.4, "CO(g)": 0.7, "CO2(g)": 0.69, "CpH(g)": 0.021}, "left_after_its_purge": {"O*": 14, "C2*": 2.8, "MoCp(CO)2*": 1.2, "C*": 0.56, "CCHCHCC*": 0.15}}, {"dose": "O2", "gases_given_off_less_taken_up": {"CO2(g)": 12, "O2(g)": -12, "H2(g)": 1.5, "CO(g)": 0.15}, "left_after_its_purge": {"O*": 15, "MoO(Cp)*": 0.7}}]}, "simulated_window_up_to_400_°C": {"rev-vdW-DF2": "375 to 400 °C", "r²SCAN+rVV10": "none", "optB88-vdW": "400 °C", "RPBE": "325 to 400 °C", "agreement": "The functionals disagree on whether there is one.", "rev-vdW-DF2, if every adsorbate crowds every other": "none", "what the precursor's own deposition leaves of each window if its carbon can also become graphite with no barrier": {"rev-vdW-DF2": "375 to 400 °C", "optB88-vdW": "400 °C", "RPBE": "none"}, "caveat": "Within rev-vdW-DF2's window, a long dose of the precursor by itself favours solid C. It might go on decomposing on that solid, which the model can't show, so a real window may end far lower.", "solids_within_a_cycle": "At 400 °C rev-vdW-DF2 favours solid C after Mo(CH2CHCH2)Cp(CO)2, by 0.78 eV an atom; and MoO2 after O2, by 1.51 eV an atom. The model keeps such atoms on top, for another dose to remove, so a real film may be less pure, or that solid.", "self-limited growth, without the window's other conditions": {"rev-vdW-DF2": "200 to 400 °C", "r²SCAN+rVV10": "200 to 400 °C", "optB88-vdW": "225 to 400 °C", "RPBE": "250 to 400 °C"}}}